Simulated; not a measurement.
{"formula": "MgCd(CO3)2", "space_group": "R-3", "property": "relaxed structure and formation energy", "method": {"name": "r²SCAN", "program": "dft", "known_error": "On oxides and halides in our tests, it missed measured formation enthalpies by 0.07 eV per atom and volumes by 1% on average. Its competing phases and elements may have used any of our builds. Put on one zero, their energies agreed within 0.13 meV per atom in nine of ten, but about one magnetic run in fifty ended in another state."}, "notes": ["A learned potential took the relaxation's first steps, and DFT finished it. No distortion of lower symmetry was looked for, except any that an order of spins or orbitals brings, so the crystal may be unstable against one.", "The hull is built from a list of measured and predicted phases of these elements, in the same method. Most of those were relaxed by a learned potential and then loosely by DFT, which in a few left the potential's cell as it was.", "The formation energy is relative to hcp Mg, hcp Cd, graphite and O₂ molecules.", "Our list of phases has no other structure of this formula, so none was compared.", "The gap in r²SCAN is typically 20 to 30% too narrow, by our tests."], "values": {"formation_energy_eV_per_atom": -1.866, "energy_above_hull_meV_per_atom": 0, "cohesive_energy_eV_per_atom": 5.37, "band_gap_eV": 4.42, "gap_is_direct": false, "least_direct_gap_eV": 5.29, "density_g_per_cm3": 4.14, "volume_Å3_per_atom": 10.3, "magnetic_order": "none", "dimensions_of_bonding": 3, "is_polar": false, "nearest_neighbours_Å": {"C–O": 1.28, "Mg–O": 2.08, "Cd–O": 2.32}, "neighbours": {"Mg": "6 O at 2.08 Å [MgO₆ octahedron]", "Cd": "6 O at 2.32 Å [CdO₆ octahedron]", "C": "3 O at 1.28 Å", "O": "1 C at 1.28 Å, 1 Mg at 2.08 Å and 1 Cd at 2.32 Å"}, "shortest_distances_of_other_pairs_Å": {"Mg–Cd": 3.79}, "lowest_mixture_of_other_formulas": [{"formula": "MgCd3(CO3)4", "space_group": "R-3", "share_of_atoms": 0.667, "formation_energy_eV_per_atom": -1.685, "structure_is_from": "the Materials Project"}, {"formula": "MgCO3", "space_group": "R-3c", "share_of_atoms": 0.333, "formation_energy_eV_per_atom": -2.211, "structure_is_from": "the Materials Project"}], "energy_above_that_mixture_meV_per_atom": -6}, "measured": ["Measured: volume 10.30 Å³/atom (diffraction)."], "structure": {"cell": {"a": 4.787, "c": 15.572}, "sites": [["Mg", "3a", 0, 0, 0], ["Cd", "3b", 0, 0, 0.5], ["C", "6c", 0, 0, 0.2553], ["O", "18f", 0.0285, 0.2815, 0.7452]], "relaxed_in": "r²SCAN", "before_relaxation": {"source": "a calculated one from the Materials Project", "space_group": "R-3", "cell": {"a": 4.858, "c": 15.766}, "sites": [["Mg", "3a", 0, 0, 0], ["Cd", "3b", 0, 0, 0.5], ["C", "6c", 0, 0, 0.2552], ["O", "18f", 0.0313, 0.2812, 0.7453]]}}, "notes_on_the_results": {"notes": ["Through its 6 O, Mg shares corners with 6 Cd and 6 C. Through its 6 O, Cd shares corners with 6 Mg and 6 C. Through its 3 O, C shares corners with 3 Mg and 3 Cd.", "The relaxed crystal is itself among the listed phases, one from the Materials Project, and the Materials Project or the COD lists a sample in its space group.", "No moments survive from a start with parallel spins.", "The band gap is indirect, from the zone-boundary point k = (0.5, 0, 0.5) to Γ. The least direct gap lies at Γ. Here k is in the reciprocal axes of the conventional cell."]}, "run_times": {"relaxation_and_ground_state": ["The learned potential PET-MAD, first guess at the structure, which DFT may not use (10 atoms): 17 s on 4 vCPUs (Intel Xeon).", "r²SCAN single point, 2 runs (10 atoms): 6 s (100 k-points, spin-polarised) and 15 s (432 k-points) on 4 vCPUs.", "r²SCAN relaxation (10 atoms, 100 k-points, 4 steps): 4 s on 4 vCPUs (AMD EPYC).", "r²SCAN single point with band energies, 2 runs (10 atoms, 100 k-points): 9 s (bands at 71 k-points) and 19 s (bands at 139 k-points) on 4 vCPUs (AMD EPYC).", "Together these used 4.7 vCPU-minutes."]}}